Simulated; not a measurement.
{"formula": "La4Cu4O4Se3S", "space_group": "P4mm", "property": "band gap under pressure", "method": {"name": "r²SCAN, from cells of slightly less and more volume with the shape and atoms relaxed, at 0 K", "program": "dft", "known_error": "In our tests of r²SCAN on nine mostly stiff crystals without moments, the gap's dE/d ln V was on average 1.0 eV from the measured one and its dE/dP 7 meV per GPa, though a soft crystal's error per GPa can be many times that."}, "notes": ["The remaining notes are on the crystal's structure and ground state.", "r²SCAN puts Cu's and Ag's filled d levels too high, so such a compound's gap is typically 0.6 to 1.1 eV too narrow, and can close."], "caution": "Some of these results are doubtful; see the notes after them.", "values": {"gap_slope_with_pressure_meV_per_GPa": -9.8, "gap_slope_with_log_volume_eV": 0.8, "least_direct_gap_slope_with_log_volume_eV": null, "hydrostatic_bulk_modulus_GPa": 81.7}, "structure": {"cell": {"a": 5.717, "c": 8.737}, "sites": [["La", "1a", 0, 0, 0.0003], ["La", "1b", 0.5, 0.5, 0.0017], ["La", "2c", 0.5, 0, 0.2855], ["Cu", "4d", 0.2642, 0.2642, 0.634], ["O", "4d", 0.2501, 0.2501, 0.1433], ["Se", "1a", 0, 0, 0.4802], ["Se", "2c", 0.5, 0, 0.806], ["S", "1b", 0.5, 0.5, 0.4736]], "relaxed_in": "r²SCAN", "starting_structure": "a calculated one from the Materials Project"}, "ground_state": {"method": "r²SCAN", "program": "dft", "energy_above_hull_meV_per_atom": 0, "band_gap_eV": 1.87, "magnetic_order": "none"}, "notes_on_the_results": {"notes": ["With 2% less and more volume (steps of 0.02 in ln V), and the shape and atoms relaxed, the pressure changes by +1.71 and −1.56 GPa, which is a bulk modulus of 81.7 GPa. Each 1% of volume changes a by 0.24% and c by 0.52%.", "The r²SCAN gap changes by −19 meV when squeezed and by +13 meV when stretched, so dE/d ln V is 0.80 eV and dE/dP is −9.8 meV per GPa.", "The least direct gap is given no slope, since the cell folds the bands of a smaller one.", "A slope of under 1 eV in the volume is within the method's error, so even its sign is unsure."]}, "run_times": {"this_property": ["r²SCAN relaxation in a fixed cell, 5 runs (16 atoms, 150 k-points): from 24 s (3 steps) to 35 s (4 steps) on 16 vCPUs (AMD EPYC), summing to 2.5 min.", "r²SCAN single point with band energies, 3 runs (16 atoms, 36 k-points, bands at 15 k-points): 24 to 28 s each on 4 vCPUs (AMD EPYC), summing to 77 s.", "Together these used 45 vCPU-minutes."]}}